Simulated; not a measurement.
{"guest": "Mg", "face": "Rh(111)", "about": "Mg in place of Rh, from the face inwards. That bears on whether it gathers at the face of a growing film of Rh, or is buried in it. The face was cut from the crystal with a = 3.81 Å. In r²SCAN+rVV10 a thinner clean slab has a lower magnetic state, which isn't used.", "method": "Plane-wave PAW DFT in VASP 6.6.1, with its usual datasets at 450 eV. rev-vdW-DF2 made the structures, from the proposals of the learned potential PET-MAD. RPBE, BEEF-vdW and r²SCAN+rVV10 are single points on those, with all lengths scaled to each one's own lattice. The face is an ideal one, in a small cell with no other defect, and energies are electronic unless they say otherwise. The slab is Rh54, 10.9 Å thick with its lowest 18 atoms held, in a cell of 0.56 nm² by 24.5 Å. Its k-mesh is 3×3 for structures and 4×4 shifted for energies, which are extrapolated from a Gaussian smearing of 0.2 eV, and have a dipole correction. The slab's runs have no spin, and each state was tested for a magnet from one start in rev-vdW-DF2. Against rev-vdW-DF2's, lengths are +1.2% in RPBE, +1.2% in BEEF-vdW, -0.3% in r²SCAN+rVV10. The guest is counted from solid Mg, and the atom that it replaces from solid Rh.", "search": "One Rh atom was replaced in each of 3 of its planes. At each site, PET-MAD relaxed 32 starts up to 1.5 Å off the site, and DFT the lowest one or two that stayed within 2.4 Å of it and left the other atoms on theirs. Any structure in which whole planes of the film had slid was set aside, even if lower, since these values are for the unfaulted film. The guest may be lower between the atoms, on top of the face, or where a neighbour has filled the site, none of which is sought here, and nor is any barrier.", "known_errors": ["Our check against measurements, mostly quoted ones, had only lone atoms in pure metals, with no halogen and only two on a lattice site. It added the interstitials' zero-point energies. For the deepest H's energy against the enthalpy of solution in the bulk, in 14 cases (H), rev-vdW-DF2 was off by a mean 0.11 eV (24% of their mean size), and by 21% in the changes between them, which met our mark. The first figure is 42% in RPBE, 52% in BEEF-vdW and 23% in r²SCAN+rVV10. For the face's state against the deepest, beside the enthalpy of segregation, in 15 cases (C, S, Si and H), rev-vdW-DF2 was off by a mean 0.29 eV (23% of their mean size), and by 56% in the changes between them, which missed our mark. The first figure is 25% in RPBE, 25% in BEEF-vdW and 30% in r²SCAN+rVV10. Those on a lattice site were off by 0.70 eV (50%) and 0.75 eV (79%), against measurements that we had marked beforehand as weak.", "In random samples, the differences between a case's states and tops moved by a mean 0.01 eV (1% of their mean size) and at most 0.10 eV, in 174 cases, with two more k-points each way in rev-vdW-DF2. Lone atoms' formation energies then moved by a mean 0.01 eV (1% of their mean size) and at most 0.14 eV, in 171 cases. The Bader charges' grid wasn't tested.", "Our DFT code, a second code with its own datasets, differed on the energies between states and tops by a mean 0.02 eV (1% of their mean size) and at most 0.14 eV, in 122 cases, and in r²SCAN+rVV10 by a mean 0.02 eV (1% of their mean size) and at most 0.15 eV, in 122 cases. It didn't repeat the formation energies.", "On lattice sites, a larger slab moved those differences in rev-vdW-DF2 by a mean 0.11 eV (13% of their mean size) and at most 0.53 eV, in 18 cases, and the formation energies by a mean 0.09 eV (5% of their mean size) and at most 0.59 eV, in 20 cases.", "Between the atoms, a larger slab moved those differences in rev-vdW-DF2 by a mean 0.08 eV (4% of their mean size) and at most 0.37 eV, in 9 cases, and the formation energies by a mean 0.05 eV (4% of their mean size) and at most 0.20 eV, in 9 cases.", "With three times the starts, on the same potential, 1 of 119 states and 1 of 15 tops were new or over 0.05 eV lower."], "sites": [{"site_under_the_outermost_atoms_Å": 0.0, "the_guest_lies": "in the site", "formation_energy_eV": {"rev-vdW-DF2": -1.44, "RPBE": -1.24, "BEEF-vdW": -1.33, "r²SCAN+rVV10": -1.42, "range": "0.20 eV, 15% of their mean size", "signs": "agree"}, "energy_over_that_at_4.3_Å_eV": {"rev-vdW-DF2": -0.88, "RPBE": -0.65, "BEEF-vdW": -0.68, "r²SCAN+rVV10": -0.87, "range": "0.23 eV, 30% of their mean size", "signs": "agree"}, "in_rev-vdW-DF2": {"move_off_the_site_Å": 0.42, "height_over_the_clean_face's_outermost_atoms_Å": 0.42, "nearest_neighbours_Å": {"Rh": [2.75, 2.75, 2.75, 2.75, 2.75, 2.75, 2.98, 2.98, 2.98]}, "bader_charge_e": 1.45, "largest_move_of_a_film_atom_Å": 0.03, "it_and_its_neighbours_Å": "Mg 0.00 0.00 0.42; Rh -1.35 2.36 -0.01; Rh -2.72 -0.01 -0.01; Rh 1.37 -2.35 -0.01; Rh 1.35 2.36 -0.01; Rh 2.72 -0.01 -0.01; Rh -1.37 -2.35 -0.01; Rh 1.32 0.76 -2.14; Rh -1.32 0.76 -2.14; Rh 0.00 -1.53 -2.14"}}, {"site_under_the_outermost_atoms_Å": 2.2, "the_guest_lies": "in the site", "formation_energy_eV": {"rev-vdW-DF2": -0.95, "RPBE": -0.96, "BEEF-vdW": -1.03, "r²SCAN+rVV10": -1.02, "range": "0.08 eV, 8% of their mean size", "signs": "agree"}, "energy_over_that_at_4.3_Å_eV": {"rev-vdW-DF2": -0.39, "RPBE": -0.37, "BEEF-vdW": -0.38, "r²SCAN+rVV10": -0.47, "range": "0.10 eV, 25% of their mean size", "signs": "agree"}, "in_rev-vdW-DF2": {"move_off_the_site_Å": 0.01, "height_over_the_clean_face's_outermost_atoms_Å": -2.14, "nearest_neighbours_Å": {"Rh": [2.66, 2.66, 2.66, 2.69, 2.69, 2.69, 2.69, 2.69, 2.69, 2.71, 2.71, 2.71]}, "bader_charge_e": 1.53, "largest_move_of_a_film_atom_Å": 0.02, "it_and_its_neighbours_Å": "Mg 0.00 0.00 -2.14; Rh -1.35 -0.78 0.02; Rh 1.35 -0.78 0.02; Rh 0.00 1.55 0.02; Rh 1.34 2.33 -2.15; Rh 2.69 0.00 -2.15; Rh -1.34 -2.33 -2.15; Rh 1.34 -2.33 -2.15; Rh -1.34 2.33 -2.15; Rh -2.69 0.00 -2.15; Rh -1.36 0.78 -4.36; Rh 0.00 -1.57 -4.36; Rh 1.36 0.78 -4.36"}}, {"site_under_the_outermost_atoms_Å": 4.3, "the_guest_lies": "in the site", "formation_energy_eV": {"rev-vdW-DF2": -0.56, "RPBE": -0.59, "BEEF-vdW": -0.65, "r²SCAN+rVV10": -0.55, "range": "0.10 eV, 17% of their mean size", "signs": "agree"}, "in_rev-vdW-DF2": {"move_off_the_site_Å": 0.0, "height_over_the_clean_face's_outermost_atoms_Å": -4.34, "nearest_neighbours_Å": {"Rh": [2.7, 2.7, 2.7, 2.7, 2.7, 2.7, 2.72, 2.72, 2.72, 2.72, 2.72, 2.72]}, "bader_charge_e": 1.52, "largest_move_of_a_film_atom_Å": 0.05, "it_and_its_neighbours_Å": "Mg 0.00 0.00 -4.34; Rh 1.35 -2.33 -4.33; Rh -1.35 -2.33 -4.33; Rh 2.70 0.00 -4.33; Rh -2.70 0.00 -4.33; Rh -1.35 2.34 -4.33; Rh 1.35 2.34 -4.33; Rh -1.34 -0.78 -2.11; Rh 1.34 -0.78 -2.11; Rh 0.00 1.55 -2.11; Rh 0.00 -1.56 -6.56; Rh 1.35 0.78 -6.56; Rh -1.35 0.78 -6.56"}}], "run_times": ["rev-vdW-DF2 single points on a crystal at several volumes in VASP, 2 runs (1 to 2 atoms): 361 to 495 s each on 16 vCPUs (AMD EPYC).", "RPBE single points on a crystal at several volumes in VASP, 2 runs (1 to 2 atoms): 28 to 32 s each on 16 vCPUs (AMD EPYC, Intel Xeon).", "BEEF-vdW single points on a crystal at several volumes in VASP, 2 runs (1 to 2 atoms): 242 to 449 s each on 16 vCPUs (AMD EPYC, Intel Xeon).", "r²SCAN+rVV10 single points on a crystal at several volumes in VASP, 2 runs (1 to 2 atoms): 82 to 168 s each on 16 vCPUs (AMD EPYC).", "a search with the learned potential PET-MAD, 4 runs (54 atoms): 44 to 55 s each on 16 vCPUs (AMD EPYC).", "rev-vdW-DF2 relaxation of a slab in VASP, with the learned potential PET-MAD choosing the steps, 5 runs (54 atoms): 1,055 to 1,436 s each on 16 vCPUs (AMD EPYC, Intel Xeon).", "rev-vdW-DF2 single point on a slab in VASP, with Bader's charges by critic2, 4 runs (54 atoms): 685 to 1,159 s each on 16 vCPUs (AMD EPYC, Intel Xeon).", "RPBE, BEEF-vdW and r²SCAN+rVV10 single points on a slab in VASP, 4 runs (54 atoms): 2,144 to 3,650 s each on 16 vCPUs (AMD EPYC, Intel Xeon).", "rev-vdW-DF2 test for spin in VASP, 4 runs (54 atoms): 2,916 to 7,492 s each on 16 vCPUs (AMD EPYC, Intel Xeon)."]}